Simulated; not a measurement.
{"formula": "RhCuGa2", "space_group": "Cmme", "property": "electric field gradients and quadrupole couplings", "method": {"name": "r²SCAN", "program": "dft", "known_error": "In our tests on 74 crystals, 83 quadrupole couplings of various elements lay typically 10% from the measured ones, and within 25% four times in five, though small ones can be far off."}, "notes": ["The gradients are for atoms at rest. Vzz is the tensor's principal value of largest size. A coupling is the size of eQVzz/h, for the isotope's tabulated quadrupole moment Q (Stone, IAEA, INDC(NDS)-0833, 2021). A site's number counts its element's sites in the structure's order."], "caution": "Some of these results are doubtful; see the notes after them.", "values": {"sites": {"Rh": {"Vzz_1e21_V_per_m2": -1.23, "asymmetry": 0.55}, "Cu": {"Vzz_1e21_V_per_m2": 2.42, "asymmetry": 0.94, "Vzz_axis": "along c (towards a neighbouring Ga)", "isotope": "63Cu", "quadrupole_coupling_size_MHz": 12.9, "highest_NQR_line_MHz": 7.31}, "Ga1": {"Vzz_1e21_V_per_m2": -5.57, "asymmetry": 0.2, "isotope": "69Ga", "quadrupole_coupling_size_MHz": 23.0, "highest_NQR_line_MHz": 11.6}, "Ga2": {"Vzz_1e21_V_per_m2": 5.32, "asymmetry": 0.81, "isotope": "69Ga", "quadrupole_coupling_size_MHz": 22.0, "highest_NQR_line_MHz": 12.1}}}, "structure": {"cell": {"a": 5.092, "b": 8.175, "c": 5.157}, "sites": [["Rh", "4g", 0, 0.25, 0.3174], ["Cu", "4a", 0.25, 0, 0], ["Ga", "4b", 0.25, 0, 0.5], ["Ga", "4g", 0, 0.25, 0.8266]], "relaxed_in": "r²SCAN", "starting_structure": "a calculated one, made by putting other elements into a structure from the Materials Project or the Crystallography Open Database and relaxing it with the learned potential PET-OMat"}, "ground_state": {"method": "r²SCAN", "program": "dft", "energy_above_hull_meV_per_atom": 0, "magnetic_order": "none"}, "notes_on_the_results": {"notes": ["By Löwdin's projections, Cu's d orbitals hold 9.72 electrons, and dxy + dx²−y² − (dxz + dyz)/2 − dz² is +0.01, with z along the axis of Vzz. These counts move charge from anions to cations, so they compare only between sites with like neighbours, and to about 0.03 electron. A positive imbalance makes Vzz more positive, but uneven p orbitals, which aren't counted, often outweigh it.", "At Rh, Ga1 and Ga2, a coarser mesh of k-points may change the gradient by up to a quarter, or by 0.04 × 10²¹ V/m² where it is small.", "Where the asymmetry is near 1, Vzz's sign and axis say little."]}, "run_times": {"this_property": ["r²SCAN single point with electric field gradients, 2 runs (8 atoms): 11 s (1,792 k-points) and 19 s (3,600 k-points) on 16 vCPUs (AMD EPYC).", "r²SCAN single point (8 atoms, 800 k-points): 34 s on 4 vCPUs (AMD EPYC).", "Together these used 10 vCPU-minutes."]}}